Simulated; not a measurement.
{"formula": "Pt19Ge12", "space_group": "C2", "property": "relaxed structure and formation energy", "method": {"name": "r²SCAN", "program": "our DFT code", "known_error": "On alloys and other crystals with few anions or none in our tests, it missed measured formation enthalpies by 0.05 eV per atom and volumes by 1.5% on average. Its competing phases and elements may have used any of our builds. Put on one zero, their energies agreed within 0.13 meV per atom in nine of ten, but about one magnetic run in fifty ended in another state."}, "notes": ["A learned potential took the relaxation's first steps, and DFT finished it. No distortion of lower symmetry was looked for, except any that an order of spins or orbitals brings, so the crystal may be unstable against one.", "The values with spin–orbit coupling rest on a further run, with no atom moved. All the others leave it out. In our tests on six compounds, our DFT code and VASP differed by 0.01 eV per atom on average in the coupling's effect on the formation energy.", "The hull is built from a list of measured and predicted phases of these elements, in the same method. Most of those were relaxed by a learned potential and then loosely by DFT, which in a few left the potential's cell as it was.", "In our tests the cohesive energies of 22 transition metals missed by 0.4 eV per atom on average, and a compound carries its elements' errors in proportion.", "The states at the Fermi level are averaged over about 0.1 eV.", "A label such as Pt1 counts that element's sites, in the structure's order.", "The formation energy is relative to fcc Pt and diamond Ge."], "caution": "Some of these results are doubtful; see the notes after them.", "structure": {"cell": {"a": 12.199, "b": 6.926, "c": 12.207, "beta": 88.45}, "sites": [["Pt", "2a", 0, 0, 0], ["Pt", "4c", 0.0313, 0.2567, 0.8151], ["Pt", "4c", 0.0438, 0.6928, 0.6054], ["Pt", "4c", 0.041, 0.6541, 0.8858], ["Pt", "4c", 0.1605, 0.1766, 0.6199], ["Pt", "4c", 0.0946, 0.0615, 0.351], ["Pt", "4c", 0.1517, 0.7188, 0.2469], ["Pt", "4c", 0.1478, 0.4626, 0.4388], ["Pt", "4c", 0.2113, 0.987, 0.8945], ["Pt", "4c", 0.2182, 0.0757, 0.1297], ["Ge", "2a", 0, 0.3539, 0], ["Ge", "2b", 0, 0.2449, 0.5], ["Ge", "4c", 0.069, 0.9262, 0.7512], ["Ge", "4c", 0.179, 0.8371, 0.4814], ["Ge", "4c", 0.1501, 0.3625, 0.2426], ["Ge", "4c", 0.1576, 0.4916, 0.7238], ["Ge", "4c", 0.1676, 0.7514, 0.0419]], "relaxed_in": "r²SCAN", "before_relaxation": {"source": "a guess, made by putting other elements into another crystal's structure, and relaxing or resizing it with learned potentials", "space_group": "C2", "cell": {"a": 12.545, "b": 7.194, "c": 11.224, "beta": 90.87}, "sites": [["Pt", "2a", 0, 0, 0], ["Pt", "4c", 0.0173, 0.2523, 0.7943], ["Pt", "4c", 0.0175, 0.5866, 0.6322], ["Pt", "4c", 0.0719, 0.6246, 0.8987], ["Pt", "4c", 0.1296, 0.0455, 0.6267], ["Pt", "4c", 0.133, 0.0562, 0.3688], ["Pt", "4c", 0.1711, 0.7158, 0.2621], ["Pt", "4c", 0.179, 0.4049, 0.4879], ["Pt", "4c", 0.1937, 0.9781, 0.8702], ["Pt", "4c", 0.1973, 0.0812, 0.1199], ["Ge", "2a", 0, 0.3465, 0], ["Ge", "2b", 0, 0.2294, 0.5], ["Ge", "4c", 0.0061, 0.8915, 0.7737], ["Ge", "4c", 0.1414, 0.7565, 0.4981], ["Ge", "4c", 0.1635, 0.3675, 0.2611], ["Ge", "4c", 0.1744, 0.4424, 0.7306], ["Ge", "4c", 0.2018, 0.7458, 0.0396]]}}, "values": {"formation_energy_eV_per_atom": -0.337, "energy_above_hull_meV_per_atom": 105, "cohesive_energy_eV_per_atom": 5.32, "band_gap_eV": 0.0, "states_at_fermi_level_per_eV_per_atom": 0.3, "unenhanced_sommerfeld_coefficient_mJ_per_K2_per_mol_of_atoms": 0.7, "density_g_per_cm3": 14.75, "volume_Å3_per_atom": 16.63, "magnetic_order": "none", "formation_energy_with_spin_orbit_eV_per_atom": -0.294, "band_gap_with_spin_orbit_eV": 0.0, "states_at_fermi_level_with_spin_orbit_per_eV_per_atom": 0.3, "dimensions_of_bonding": 3, "is_polar": true, "nearest_neighbours_Å": {"Pt–Ge": 2.38}, "neighbours": {"Pt1": "5 Ge (1 at 2.45, 2 at 2.73 and 2 at 3.17 Å) and 8 Pt at 2.81 to 3.18 Å", "Pt2": "4 Ge at 2.38 to 2.48 Å and 5 Pt at 2.88 to 3.06 Å", "Pt3": "4 Ge (3 at 2.42 to 2.46 and 1 at 3.11 Å) and 5 Pt at 2.81 to 3.10 Å", "Pt4": "5 Ge at 2.52 to 2.75 Å and 5 Pt at 2.81 to 2.99 Å", "Pt5": "5 Ge at 2.52 to 2.90 Å and 4 Pt at 2.84 to 2.98 Å", "Pt6": "5 Ge (4 at 2.47 to 2.56 and 1 at 3.17 Å) and 5 Pt at 2.77 to 3.10 Å", "Pt7": "5 Ge (2 at 2.47 to 2.51 and 3 at 3.01 to 3.05 Å) and 7 Pt at 2.77 to 2.96 Å", "Pt8": "4 Ge at 2.45 to 2.67 Å and 6 Pt at 2.84 to 3.05 Å", "Pt9": "4 Ge at 2.48 to 2.53 Å and 6 Pt at 2.85 to 3.11 Å", "Pt10": "4 Ge at 2.44 to 2.77 Å and 6 Pt at 2.94 to 3.18 Å", "Ge1": "5 Pt (2 at 2.38, 1 at 2.45 and 2 at 2.55 Å)", "Ge2 and Ge5": "6 Pt at 2.45 to 2.55 Å", "Ge3": "8 Pt (6 at 2.43 to 2.59 and 2 at 3.05 to 3.17 Å)", "Ge4": "8 Pt at 2.42 to 3.11 Å", "Ge6": "7 Pt (5 at 2.44 to 2.65 and 2 at 3.03 to 3.17 Å)", "Ge7": "8 Pt at 2.48 to 2.77 Å"}, "shortest_distances_of_other_pairs_Å": {"Ge–Ge": 3.21}, "lowest_mixture_of_other_formulas": [{"formula": "Pt2Ge", "space_group": "I4/mmm", "share_of_atoms": 0.677, "formation_energy_eV_per_atom": -0.428, "structure_is_by_analogy": true}, {"formula": "PtGe", "space_group": "Pnma", "share_of_atoms": 0.323, "formation_energy_eV_per_atom": -0.471, "structure_is_from": "the Materials Project"}], "energy_above_that_mixture_meV_per_atom": 105}, "notes_on_the_results": {"notes": ["The crystal's relaxation moved far from the starting structure.", "No lower state came from starting with parallel spins."]}, "run_times": {"relaxation_and_ground_state": ["The learned potential PET-MAD, first guess at the structure, which DFT may not use (31 atoms): 12 s on 4 vCPUs (Intel Xeon).", "Our DFT code, r²SCAN single point, 5 runs (31 atoms): from 29 s (16 k-points, spin-polarised) to 83 s (160 k-points) on 16 vCPUs (Intel Xeon), summing to 4.5 min.", "Our DFT code, r²SCAN relaxation, 2 runs (31 atoms): 2.2 min (81 k-points, 6 steps) and 4.2 min (75 k-points, 16 steps) on 16 vCPUs (Intel Xeon).", "Our DFT code, r²SCAN single point with band energies (31 atoms, 96 k-points, bands at 112 k-points): 3.6 min on 16 vCPUs (Intel Xeon).", "Our DFT code, r²SCAN single point with density of states (31 atoms, 50 k-points, 400-point k-mesh for the density of states): 1.8 min on 16 vCPUs (Intel Xeon).", "Our DFT code, r²SCAN+SOC single point with density of states (31 atoms, 50 k-points, 400-point k-mesh for the density of states): 8.1 min on 16 vCPUs (Intel Xeon).", "Together these used 6.5 vCPU-hours."]}}